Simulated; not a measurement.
{"formula": "Nb2FeAu", "space_group": "P4/mmm", "property": "electric field gradients and quadrupole couplings", "method": {"name": "r²SCAN", "program": "dft", "known_error": "These runs use the DFT code's usual PAW data, as the ground state did."}, "notes": ["The gradients are for atoms at rest. Vzz is the tensor's principal value of largest size. A coupling is the size of eQVzz/h, for the isotope's tabulated quadrupole moment Q (Stone, IAEA, INDC(NDS)-0833, 2021).", "Spin–orbit coupling is left out, which can move the gradients at and beside Au. In our tests it moved some heavy elements' by next to nothing, and Bi's in Bi₂Se₃ by over half.", "The gradients are those of the magnetic state, whose order, uneven filling of the orbitals or slight distortion can give a site a gradient or an asymmetry that the structure's symmetry forbids. Where it makes a site's atoms differ, the largest is given. An NQR line leaves out the hyperfine field of that order, which would split it.", "The remaining notes are on the crystal's structure and ground state.", "r²SCAN puts the magnetic metals Cr, Fe and Co too low in energy beside many of their compounds, so one that has been made can seem unstable, most of all where that element is among its competing phases.", "r²SCAN can give a metal moments that are too large, or that the real one lacks, and can choose the wrong order."], "caution": "Some of these results are doubtful; see the notes after them.", "values": {"sites": {"Nb": {"Vzz_1e21_V_per_m2": -1.15, "asymmetry": 0.23, "isotope": "93Nb", "quadrupole_coupling_size_MHz": 8.93, "highest_NQR_line_MHz": 1.48}, "Fe": {"Vzz_1e21_V_per_m2": -0.8, "asymmetry": 0.02}, "Au": {"Vzz_1e21_V_per_m2": -13.3, "asymmetry": 0.18, "Vzz_axis": "along c", "isotope": "197Au", "quadrupole_coupling_size_MHz": 175, "highest_NQR_line_MHz": 88.2}}}, "structure": {"cell": {"a": 2.91, "c": 7.6}, "sites": [["Nb", "2g", 0, 0, 0.218], ["Fe", "1c", 0.5, 0.5, 0], ["Au", "1d", 0.5, 0.5, 0.5]], "relaxed_in": "r²SCAN", "starting_structure": "a calculated one from the Alexandria database"}, "ground_state": {"method": "r²SCAN", "program": "dft", "energy_above_hull_meV_per_atom": 112, "magnetic_order": "antiferromagnetic"}, "notes_on_the_results": {"notes": ["By Löwdin's projections in the DFT code, Au's d orbitals hold 9.58 electrons, and dxy + dx²−y² − (dxz + dyz)/2 − dz² is +0.03, with z along the axis of Vzz. These counts move charge from anions to cations, so they compare only between sites with like neighbours, and to about 0.03 electron. A positive imbalance makes Vzz more positive, but uneven p orbitals, which aren't counted, often outweigh it.", "The gradient at Au is less sure than the known error says. Those of linear gold(I) were 11 to 38% too small, and those of square-planar gold(III) up to 1.9 mm/s off, most of all where the measured one is near zero.", "At Nb and Fe, a coarser mesh of k-points may change the gradient by up to a quarter, or by 0.04 × 10²¹ V/m² where it is small.", "The remaining notes are on the crystal's structure and ground state.", "In its magnetic order, a distortion strains the crystal by up to 1.1%, which is averaged out in the structure that is given."]}, "run_times": {"this_property": ["r²SCAN single point with electric field gradients (8 atoms, 3,040 k-points, spin-polarised): 55 s on 16 vCPUs (Intel Xeon).", "r²SCAN single point with electric field gradients on a coarser k-mesh as a check (8 atoms, 1,440 k-points, spin-polarised): 84 s on 16 vCPUs (Intel Xeon).", "r²SCAN single point (8 atoms, 2,048 k-points, spin-polarised): 65 s on 16 vCPUs (AMD EPYC).", "Together these used 54 vCPU-minutes."]}}